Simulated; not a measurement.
{"formula": "Fe2NiAl", "space_group": "Immm", "property": "relaxed structure and formation energy", "method": {"name": "r²SCAN", "program": "dft", "known_error": "On magnetic metals in our tests, it missed measured formation enthalpies by 0.08 eV per atom and volumes by 2% on average. Its competing phases and elements may have used any of our builds. Put on one zero, their energies agreed within 0.13 meV per atom in nine of ten, but about one magnetic run in fifty ended in another state."}, "notes": ["The hull is built from a list of measured and predicted phases of these elements, in the same method. Most of those were relaxed by a learned potential and then loosely by DFT, which in a few left the potential's cell as it was.", "In our tests the cohesive energies of 22 transition metals missed by 0.4 eV per atom on average, and a compound carries its elements' errors in proportion.", "The states at the Fermi level are averaged over about 0.1 eV.", "The formation energy is relative to ferromagnetic bcc Fe, ferromagnetic fcc Ni and fcc Al.", "r²SCAN puts the magnetic metals Cr, Fe and Co too low in energy beside many of their compounds, so one that has been made can seem unstable, most of all where that element is among its competing phases. In our tests, the formation energies of CoSb, Co₂P, Zr₂Co, HfCo₂, FeGe, FeSi and Cr₃Si lay about 0.1 to 0.2 eV per atom above measured ones, but those of Pt's alloys with Cr or Fe (CrPt₃, FePt, FePt₃ and Fe₃Pt) lay about as far below.", "r²SCAN can give a metal moments that are too large, or that the real one lacks, and can choose the wrong order."], "caution": "Some of these results are doubtful; see the notes after them.", "values": {"formation_energy_eV_per_atom": -0.263, "energy_above_hull_meV_per_atom": 75, "cohesive_energy_eV_per_atom": 4.66, "band_gap_eV": 0.0, "states_at_fermi_level_per_eV_per_atom": 0.52, "unenhanced_sommerfeld_coefficient_mJ_per_K2_per_mol_of_atoms": 1.23, "density_g_per_cm3": 6.92, "volume_Å3_per_atom": 11.84, "magnetic_order": "ferromagnetic", "kind_of_order_is_decided_in_this_method": true, "net_moment_μB_per_formula_unit": 5.65, "dimensions_of_bonding": 3, "is_polar": false, "nearest_neighbours_Å": {"Ni–Al": 2.45, "Fe–Fe": 2.46}, "neighbours": {"Fe": "4 Fe at 2.46 Å, 4 Ni (2 at 2.49 and 2 at 2.87 Å) and 4 Al (2 at 2.56 and 2 at 2.80 Å)", "Ni": "4 Al at 2.45 Å and 8 Fe (4 at 2.49 and 4 at 2.87 Å)", "Al": "4 Ni at 2.45 Å and 8 Fe (4 at 2.56 and 4 at 2.80 Å)"}, "shortest_distances_of_other_pairs_Å": {"Ni–Ni": 2.96, "Al–Al": 2.96}, "lowest_mixture_of_other_formulas": [{"formula": "NiAl", "space_group": "Pm-3m", "share_of_atoms": 0.5, "formation_energy_eV_per_atom": -0.676, "structure_is_from": "the Materials Project"}, {"formula": "Fe", "share_of_atoms": 0.5}], "energy_above_that_mixture_meV_per_atom": 75}, "measured": ["Measured on Fe2NiAl (inverse Heusler, Hg2CuTi type, F-43m): saturation moment per atom 1.115 μB (SQUID magnetometry)."], "structure": {"cell": {"a": 2.957, "b": 3.917, "c": 8.18}, "sites": [["Fe", "4i", 0, 0, 0.2443], ["Ni", "2b", 0, 0.5, 0.5], ["Al", "2d", 0.5, 0, 0.5]], "relaxed_in": "r²SCAN", "before_relaxation": {"source": "a calculated one from the Alexandria database", "space_group": "Immm", "cell": {"a": 3.201, "b": 3.76, "c": 7.856}, "sites": [["Fe", "4i", 0, 0, 0.2479], ["Ni", "2b", 0, 0.5, 0.5], ["Al", "2d", 0.5, 0, 0.5]]}}, "notes_on_the_results": {"notes": ["DFT reaches this structure both by itself and after a learned potential has taken the relaxation's first steps. No distortion of lower symmetry was looked for, except any that an order of spins or orbitals brings, so the crystal may be unstable against one.", "Another structure of this formula, one from OQMD in space group F-43m, lies 26 meV per atom below the crystal. That structure has a formation energy of −0.288 eV per atom and 11.6 Å³ per atom, and is listed with 4 atoms in its primitive cell. On its own mesh of k-points, that structure's gap is zero in r²SCAN."]}, "run_times": {"relaxation_and_ground_state": ["The learned potential PET-OMat, first guess at the structure, which DFT may not use (4 atoms): 12 s on 4 vCPUs (AMD EPYC).", "r²SCAN single point, 13 runs: from 7 s (4 atoms, 200 k-points, spin-polarised) to 23 s (8 atoms, 480 k-points, spin-polarised, light settings) on 4 vCPUs (Intel Xeon), summing to 3.4 min.", "r²SCAN single point, 10 runs (spin-polarised): from 7 s (8 atoms, 480 k-points, light settings) to 28 s (16 atoms, 432 k-points) on 16 vCPUs (Intel Xeon), summing to 2.1 min.", "r²SCAN relaxation, 7 runs (spin-polarised): from 10 s (8 atoms, 360 k-points, 3 steps) to 35 s (4 atoms, 4,608 k-points, 7 steps) on 16 vCPUs (Intel Xeon), summing to 2.5 min.", "r²SCAN relaxation, 2 runs (4 atoms, 320 k-points, spin-polarised): 9 s (2 steps) and 17 s (7 steps) on 4 vCPUs (Intel Xeon).", "r²SCAN single point (4 atoms, 960 k-points, spin-polarised, light settings): 47 s on 4 vCPUs (Intel Xeon).", "r²SCAN single point with band energies (4 atoms, 4,608 k-points, bands at 656 k-points, spin-polarised): 26 s on 16 vCPUs (Intel Xeon).", "Together these used 99 vCPU-minutes."]}}